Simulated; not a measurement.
{"material": "amorphous Sn₀.₆Sc₀.₄O₁.₈ on SiGe₃", "family": "amorphous insulators on silicon, germanium and other cubic channels", "design": {"channel": "SiGe3", "host": "Sn", "guest": "Sc", "share": 0.4, "nitrogen": 0}, "what": "one cell of amorphous Sn₀.₆Sc₀.₄O₁.₈", "formula": "Sc16Sn24O72", "method": "Quenched from the melt with the learned potential PET-MAD, which also gave the vibrations, and relaxed with its cell in r²SCAN (our DFT code). The gap with vibrations is from one snapshot, so its difference from the gap at rest is noisy. A gap is at Γ. It passes over one filled level for every 20 anions, and up to as many empty ones that are spread over fewer than ten atoms. The optical permittivity is from r²SCAN in VASP.", "check_against_measurements": {"summary": "This method failed its check, against internal photoemission from one group on 12 channels and photoemission from seven groups on silicon. Between channels, a change in the insulator's conduction edge over the channel's valence edge was 0.68 eV off (root mean square), where 0.5 was allowed and predicting no change gives 0.70. A change of insulator was 0.69 eV off for electrons, against 0.64, and 0.87 for holes, against 0.92. Without silica, both were about twice as far off as predicting no change. Against internal photoemission, the conduction edges of insulators other than silica lay 0.5 eV too low on silicon, on average, and 0.5 eV too high on germanium. Barriers for holes were 0.7 eV too high on average, and Al₂O₃'s and HfO₂'s on silicon 0.9 to 2.3 eV too high. Nine of the alloy channels weren't compared, SiGe among them. The channel's gap, which the barrier for electrons subtracts, is unchecked, as are the density, the permittivity and the bonds.", "properties": {}}, "caveats": ["By our own rule, a cell is partly crystallised if its cations' strongest Bragg peak is over half a perfect crystal's. Glassy ones have 0.15 to 0.4 of it, and some lie between.", "The hybrid's gaps of these glasses can miss those of real films by about 2 eV either way. Silica's is 9.9 eV against a measured 8.9 (Afanas'ev and Stesmans, 2000)."], "quench_ps": 13.8, "partly_crystallised": false, "density_g_cm3": 5.089, "optical_permittivity_zz": 3.91, "gap_ev": {"r2scan": 2.618, "hse06": 3.647, "dielectric_dependent_pbe0": 4.442, "dielectric_dependent_pbe0_with_vibrations": 4.238}, "cations": {"Sc": {"anions_around": 5.875, "median_bond_angstrom": 2.112}, "Sn": {"anions_around": 5.5, "median_bond_angstrom": 2.053}}, "largest_force_left_ev_angstrom": 0.033, "structure_from_learned_potential": {"lattice_angstrom": [[11.576, 0.0, 0.0], [0.0, 11.576, 0.0], [0.0, 0.0, 11.576]], "sites_fractional": [["O", 0.1296, 0.3318, 0.5806], ["Sc", 0.7207, 0.3771, 0.9166], ["Sc", 0.5942, 0.683, 0.2654], ["Sc", 0.1575, 0.5707, 0.9156], ["Sn", 0.4478, 0.0736, 0.4846], ["O", 0.978, 0.7287, 0.2096], ["O", 0.2318, 0.5785, 0.1479], ["O", 0.0007, 0.5846, 0.8104], ["Sn", 0.4628, 0.9546, 0.8084], ["O", 0.6167, 0.7133, 0.4327], ["O", 0.0983, 0.5354, 0.3455], ["Sn", 0.2192, 0.2331, 0.4694], ["Sc", 0.0459, 0.0896, 0.1297], ["O", 0.5412, 0.6711, 0.0188], ["O", 0.3134, 0.9538, 0.931], ["O", 0.6552, 0.2913, 0.0686], ["O", 0.9228, 0.3605, 0.4283], ["O", 0.6551, 0.5251, 0.2497], ["O", 0.546, 0.8322, 0.1779], ["Sc", 0.4033, 0.3933, 0.9339], ["Sn", 0.2618, 0.1228, 0.9447], ["Sn", 0.279, 0.619, 0.5905], ["Sc", 0.1487, 0.7643, 0.1451], ["Sc", 0.9866, 0.0047, 0.4345], ["O", 0.2304, 0.0719, 0.1273], ["O", 0.3748, 0.2297, 0.547], ["Sn", 0.4132, 0.9155, 0.0755], ["O", 0.0228, 0.5178, 0.0445], ["O", 0.7533, 0.7218, 0.1633], ["Sc", 0.6661, 0.7944, 0.0209], ["O", 0.4411, 0.1246, 0.8688], ["Sn", 0.7792, 0.7801, 0.4622], ["O", 0.3102, 0.5089, 0.4672], ["O", 0.7245, 0.9544, 0.1001], ["O", 0.689, 0.8286, 0.6028], ["O", 0.185, 0.7432, 0.3191], ["Sn", 0.4007, 0.2076, 0.7199], ["O", 0.8848, 0.3138, 0.9294], ["Sn", 0.6113, 0.9692, 0.2618], ["O", 0.5564, 0.4524, 0.8726], ["Sn", 0.0095, 0.845, 0.924], ["O", 0.3139, 0.1087, 0.3712], ["Sn", 0.7257, 0.131, 0.0677], ["Sn", 0.6877, 0.1449, 0.6903], ["O", 0.079, 0.8581, 0.7685], ["O", 0.5304, 0.5843, 0.6706], ["O", 0.4701, 0.7895, 0.7503], ["O", 0.6907, 0.1202, 0.2502], ["Sn", 0.0273, 0.3459, 0.0085], ["Sn", 0.7725, 0.8883, 0.7501], ["O", 0.3752, 0.7436, 0.5284], ["O", 0.7285, 0.1744, 0.8793], ["O", 0.04, 0.9132, 0.0778], ["O", 0.8718, 0.9455, 0.885], ["O", 0.6854, 0.4853, 0.511], ["Sn", 0.3439, 0.1809, 0.2065], ["O", 0.8716, 0.1184, 0.4597], ["O", 0.4306, 0.6224, 0.2662], ["O", 0.7043, 0.328, 0.32], ["O", 0.209, 0.6227, 0.7434], ["O", 0.834, 0.0466, 0.6927], ["O", 0.6901, 0.7367, 0.8458], ["O", 0.7593, 0.8907, 0.3289], ["O", 0.1949, 0.3065, 0.3166], ["O", 0.8905, 0.4768, 0.2332], ["O", 0.3494, 0.5663, 0.9268], ["O", 0.9912, 0.2286, 0.7377], ["Sc", 0.9523, 0.2399, 0.5694], ["Sn", 0.5785, 0.374, 0.2047], ["Sn", 0.8826, 0.6051, 0.1133], ["O", 0.4138, 0.0338, 0.6525], ["O", 0.1152, 0.6757, 0.5436], ["O", 0.9802, 0.9986, 0.2661], ["O", 0.8923, 0.1136, 0.0514], ["O", 0.6106, 0.1205, 0.5212], ["O", 0.945, 0.8359, 0.4749], ["Sc", 0.1486, 0.3027, 0.7505], ["Sn", 0.2667, 0.5876, 0.3205], ["Sn", 0.3948, 0.613, 0.092], ["Sn", 0.0347, 0.3857, 0.2987], ["O", 0.0871, 0.1653, 0.9618], ["O", 0.4627, 0.2756, 0.2824], ["O", 0.0927, 0.1212, 0.4992], ["O", 0.4591, 0.4473, 0.1002], ["O", 0.5654, 0.2681, 0.7069], ["O", 0.7801, 0.5295, 0.9898], ["O", 0.8731, 0.7403, 0.7084], ["O", 0.0292, 0.2757, 0.1657], ["O", 0.772, 0.2704, 0.5994], ["O", 0.8575, 0.6331, 0.4137], ["Sc", 0.6375, 0.4327, 0.6563], ["Sc", 0.9075, 0.1391, 0.8619], ["Sc", 0.0279, 0.6943, 0.3863], ["Sn", 0.049, 0.7075, 0.6966], ["O", 0.1543, 0.3934, 0.9041], ["O", 0.3216, 0.78, 0.1087], ["O", 0.2341, 0.154, 0.7733], ["O", 0.5091, 0.9424, 0.3971], ["O", 0.4681, 0.0518, 0.1651], ["O", 0.5392, 0.9063, 0.9588], ["Sc", 0.7292, 0.1945, 0.4203], ["Sc", 0.8762, 0.8806, 0.1857], ["O", 0.7616, 0.4779, 0.7659], ["O", 0.6264, 0.9902, 0.7554], ["Sc", 0.5184, 0.6251, 0.8461], ["Sn", 0.5337, 0.7379, 0.5896], ["Sn", 0.7823, 0.4748, 0.3755], ["Sn", 0.8286, 0.6181, 0.8405], ["O", 0.3367, 0.3571, 0.7747], ["O", 0.3342, 0.254, 0.0396], ["O", 0.8831, 0.7318, 0.9767], ["O", 0.1267, 0.7263, 0.9767]]}, "structure_after_r2scan": {"lattice_angstrom": [[11.568, 0.356, 0.209], [0.356, 11.506, 0.17], [0.209, 0.17, 11.589]], "sites_fractional": [["O", 0.12, 0.3298, 0.5735], ["Sc", 0.7269, 0.3961, 0.9257], ["Sc", 0.586, 0.6779, 0.2692], ["Sc", 0.1634, 0.5614, 0.9133], ["Sn", 0.4585, 0.0864, 0.487], ["O", 0.9699, 0.7313, 0.211], ["O", 0.2344, 0.5755, 0.1527], ["O", 0.0105, 0.5783, 0.809], ["Sn", 0.4659, 0.9628, 0.8136], ["O", 0.6121, 0.7199, 0.4302], ["O", 0.1004, 0.5275, 0.3468], ["Sn", 0.2134, 0.2205, 0.4722], ["Sc", 0.049, 0.0821, 0.1368], ["O", 0.5341, 0.6699, 0.0045], ["O", 0.3096, 0.9654, 0.9261], ["O", 0.6566, 0.2936, 0.0653], ["O", 0.925, 0.3681, 0.4336], ["O", 0.6492, 0.5161, 0.2539], ["O", 0.5316, 0.8286, 0.1799], ["Sc", 0.4169, 0.3827, 0.9348], ["Sn", 0.2617, 0.137, 0.9449], ["Sn", 0.3128, 0.6102, 0.5962], ["Sc", 0.1432, 0.7553, 0.1441], ["Sc", 0.9794, 0.0019, 0.4454], ["O", 0.238, 0.0647, 0.1318], ["O", 0.3682, 0.2372, 0.5448], ["Sn", 0.3929, 0.9239, 0.0812], ["O", 0.0266, 0.5155, 0.0531], ["O", 0.7398, 0.7161, 0.1646], ["Sc", 0.6569, 0.791, 0.0193], ["O", 0.4379, 0.139, 0.873], ["Sn", 0.7718, 0.7818, 0.455], ["O", 0.3223, 0.5052, 0.4668], ["O", 0.7176, 0.9476, 0.0898], ["O", 0.6859, 0.8205, 0.6045], ["O", 0.1751, 0.7404, 0.3176], ["Sn", 0.4, 0.2203, 0.7171], ["O", 0.8848, 0.3118, 0.9419], ["Sn", 0.6016, 0.9634, 0.2482], ["O", 0.562, 0.4518, 0.862], ["Sn", 0.0164, 0.8449, 0.9194], ["O", 0.3194, 0.102, 0.3788], ["Sn", 0.7212, 0.1251, 0.0517], ["Sn", 0.6934, 0.1432, 0.6854], ["O", 0.0934, 0.8492, 0.7646], ["O", 0.4897, 0.5905, 0.6606], ["O", 0.4744, 0.7979, 0.7535], ["O", 0.6766, 0.1158, 0.2279], ["Sn", 0.0241, 0.3461, 0.0172], ["Sn", 0.779, 0.8879, 0.7437], ["O", 0.3684, 0.758, 0.5291], ["O", 0.7392, 0.1694, 0.8774], ["O", 0.0454, 0.9111, 0.0734], ["O", 0.8871, 0.9576, 0.8662], ["O", 0.6764, 0.4862, 0.5152], ["Sn", 0.3367, 0.1851, 0.2134], ["O", 0.8745, 0.1384, 0.4495], ["O", 0.4261, 0.6199, 0.2638], ["O", 0.707, 0.3191, 0.3257], ["O", 0.2216, 0.6142, 0.7423], ["O", 0.8287, 0.026, 0.648], ["O", 0.704, 0.7557, 0.8469], ["O", 0.7567, 0.9019, 0.3237], ["O", 0.198, 0.2948, 0.3132], ["O", 0.888, 0.4757, 0.2348], ["O", 0.3507, 0.5578, 0.9297], ["O", 0.9936, 0.2236, 0.7402], ["Sc", 0.9473, 0.2438, 0.5694], ["Sn", 0.5797, 0.3669, 0.2104], ["Sn", 0.8824, 0.6112, 0.1175], ["O", 0.4246, 0.0434, 0.6564], ["O", 0.127, 0.6661, 0.5398], ["O", 0.9824, 0.9914, 0.2736], ["O", 0.8897, 0.0967, 0.0667], ["O", 0.6189, 0.132, 0.519], ["O", 0.9348, 0.832, 0.4728], ["Sc", 0.1357, 0.3121, 0.7452], ["Sn", 0.2647, 0.5849, 0.3253], ["Sn", 0.3949, 0.6109, 0.0918], ["Sn", 0.0351, 0.3856, 0.2985], ["O", 0.0855, 0.1628, 0.9695], ["O", 0.4629, 0.2669, 0.2844], ["O", 0.0887, 0.1123, 0.5036], ["O", 0.4663, 0.4434, 0.0986], ["O", 0.5636, 0.2676, 0.7031], ["O", 0.7865, 0.5396, 0.9927], ["O", 0.8874, 0.743, 0.7061], ["O", 0.0276, 0.2691, 0.1734], ["O", 0.7804, 0.283, 0.6363], ["O", 0.8513, 0.6288, 0.4133], ["Sc", 0.6525, 0.4227, 0.6647], ["Sc", 0.9211, 0.1416, 0.8744], ["Sc", 0.0238, 0.6884, 0.3947], ["Sn", 0.0645, 0.7023, 0.6931], ["O", 0.147, 0.3845, 0.9039], ["O", 0.3144, 0.7813, 0.1036], ["O", 0.2355, 0.169, 0.7726], ["O", 0.5254, 0.9519, 0.405], ["O", 0.4619, 0.053, 0.1639], ["O", 0.5279, 0.9109, 0.9668], ["Sc", 0.7265, 0.1613, 0.3847], ["Sc", 0.8788, 0.8932, 0.1807], ["O", 0.7635, 0.4966, 0.7696], ["O", 0.6324, 0.9967, 0.7652], ["Sc", 0.4976, 0.6229, 0.8412], ["Sn", 0.5264, 0.7535, 0.5865], ["Sn", 0.7772, 0.4693, 0.379], ["Sn", 0.8388, 0.6267, 0.8407], ["O", 0.3398, 0.371, 0.7795], ["O", 0.3221, 0.2612, 0.0481], ["O", 0.8892, 0.7371, 0.9774], ["O", 0.1294, 0.7168, 0.9754]]}, "run_times": ["r²SCAN and HSE06 on the channel's crystal in our DFT code (8 atoms): 227 s on 16 vCPUs (AMD EPYC).", "melt, quench and vibrations of the glass with PET-MAD, 6 runs (112 atoms): 2,767 to 2,899 s each on 4 vCPUs (AMD EPYC).", "r²SCAN relaxation of the glass in our DFT code, 6 runs (112 atoms): 122 to 1,559 s each on 16 vCPUs (AMD EPYC, Intel Xeon).", "levels of the glass in our DFT code, once with HSE06 and twice with dielectric-dependent PBE0, 6 runs (112 atoms): 342 to 696 s each on 16 vCPUs (AMD EPYC, Intel Xeon).", "melt and quench of the insulator on the channel with PET-MAD, 10 runs (230 atoms): 563 to 1,586 s each on 16 vCPUs (AMD EPYC, Intel Xeon).", "r²SCAN relaxation of the stack in our DFT code, 10 runs (230 atoms): 217 to 622 s each on 16 vCPUs (AMD EPYC)."]}